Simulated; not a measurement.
{"material": "amorphous Zr₉₃Y₇ oxide", "nominal_atomic_percent": {"O": 66.27, "Y": 2.36, "Zr": 31.37}, "how_its_cells_were_made": "The learned potential PET-MAD-S 1.6 cooled 6 melts of about 100 atoms (starting temperature 3600 to 4100 K) at 80 to 90 K/ps, with its pressure corrected to DFT's, to 45% of their starting temperature, and then to 300 K in a few ps. VASP, in r²SCAN+rVV10 without spin, then relaxed each glass's atoms and volume at 0 K. Springs kept the hot anions from pairing. So fast a quench leaves more disorder than a real glass has, and the composition may really crystallise or unmix.", "cell": "Number 5 of 6. One cell's values scatter about the glass's.", "atoms_in_the_cell": {"O": 67, "Y": 2, "Zr": 32}, "structure": {"method": "A learned potential's quench, last relaxed in r²SCAN+rVV10 by our DFT code.", "cubic_cell_side_angstrom": 10.807, "positions_angstrom": {"O": [[8.48, 6.28, 2.11], [1.3, 2.33, 3.98], [2.8, 1.7, 6.33], [10.37, 3.09, 1.88], [6.91, 7.82, 7.4], [3.03, 5.73, 2.26], [7.68, 2.1, 8.73], [8.25, 10.7, 8.04], [6.79, 1.35, 3.39], [3.97, 9.78, 1.12], [6.46, 9.58, 3.17], [1.48, 1.69, 0.97], [0.25, 4.32, 8.75], [3.33, 8.18, 3.17], [2.34, 4.23, 10.69], [8.21, 7.52, 9.75], [0.26, 9.12, 8.06], [6.08, 8.31, 0.78], [2.08, 7.56, 5.16], [5.31, 6.63, 3.03], [10.35, 4.88, 0.32], [2.98, 9.59, 7.96], [1.37, 10.47, 2.43], [6.47, 10.31, 6.08], [7.0, 4.88, 5.9], [5.85, 5.4, 8.63], [1.17, 10.16, 5.87], [8.72, 3.8, 3.76], [4.14, 1.14, 10.59], [4.54, 6.68, 6.18], [8.42, 4.49, 8.36], [10.11, 2.03, 9.53], [3.78, 2.72, 2.46], [9.66, 0.51, 1.16], [1.47, 9.82, 10.4], [6.98, 0.11, 0.41], [0.12, 8.82, 4.22], [5.13, 3.53, 10.81], [9.63, 6.83, 7.65], [9.39, 0.61, 3.72], [5.4, 1.9, 5.46], [0.23, 7.19, 10.12], [4.67, 4.26, 4.71], [9.19, 8.8, 6.24], [9.46, 9.76, 10.09], [1.57, 6.82, 7.61], [5.45, 10.72, 8.4], [7.68, 5.28, 10.69], [8.86, 8.92, 2.18], [6.54, 4.08, 2.52], [4.12, 9.49, 5.45], [3.28, 4.35, 7.81], [10.72, 1.26, 7.12], [2.69, 7.29, 10.8], [2.2, 4.71, 5.14], [5.06, 6.04, 0.46], [1.99, 2.0, 9.05], [4.93, 8.37, 9.27], [8.14, 2.08, 6.13], [7.98, 2.73, 0.38], [10.64, 3.93, 6.31], [3.52, 0.5, 3.7], [10.15, 6.39, 5.17], [5.37, 2.87, 8.14], [0.3, 5.68, 2.72], [0.6, 7.87, 1.79], [7.9, 7.44, 4.37]], "Y": [[0.08, 4.2, 4.21], [9.45, 0.1, 5.83]], "Zr": [[4.1, 7.67, 1.4], [7.93, 10.8, 2.35], [8.58, 4.24, 1.66], [10.0, 7.33, 3.27], [0.62, 3.1, 10.59], [9.57, 2.92, 7.66], [5.11, 4.89, 6.82], [1.77, 0.5, 7.51], [3.26, 2.65, 4.63], [0.35, 8.02, 6.24], [2.18, 9.5, 4.2], [6.86, 3.7, 9.66], [10.79, 9.48, 0.79], [8.97, 8.82, 8.35], [5.26, 10.2, 10.4], [6.51, 1.27, 7.24], [6.28, 6.93, 9.87], [4.7, 4.48, 1.76], [7.03, 7.61, 2.57], [5.08, 9.01, 7.17], [8.6, 0.82, 10.07], [8.15, 6.66, 6.15], [9.47, 5.85, 9.52], [1.88, 8.29, 9.16], [3.15, 0.86, 1.58], [3.49, 6.4, 4.36], [3.65, 3.02, 9.44], [6.89, 3.26, 4.39], [5.42, 10.81, 4.43], [1.23, 6.09, 0.92], [1.46, 4.9, 7.19], [0.14, 1.35, 2.65]]}}, "density": {"method": "The volume that VASP's r²SCAN+rVV10 gave after the learned potential's quench.", "known_error": "It was 4% from the measured density (root mean square) in 45 oxide glasses and dense films.", "g_per_cm3": 5.48}, "thermal_conductivity": {"method": "Calculated by the harmonic theory of Allen and Feldman, in r²SCAN+rVV10 without spin, by our plane-wave PAW DFT code. That relaxed the cell's atoms again at its volume, to 0.003 eV/Å, and found its force constants by perturbation theory, at 500 eV and Γ. They were interpolated to 4×4×4 wavevectors, with the long-ranged forces of the Born charges. A mode's diffusivity sums its couplings to the others by the heat flux, and we gave that sum's delta function a Gaussian's standard deviation of 1.1 meV, which is four spacings of the lower half of the modes. The modes have Bose–Einstein statistics, and the structure is frozen at every temperature. Anharmonicity, the long free paths of sound waves, any electrons' heat and a film's interfaces are left out.", "known_error": "It usually reads low, and it failed its check on films. For about 55 bulk oxide glasses at room temperature, it gave a median 0.8 of the measured value, and 0.65 to 1.1 for eight in ten. About a quarter of those were measured as diffusivities, which we multiplied by our own heat capacities. For 19 oxide and nitride films the median was 0.8 too, but that range was 0.5 to 1.6, and it predicted the changes between one laboratory's films no better than assuming none. In–Zn and In–Ga–Zn oxides read 0.45 to 0.75, and no oxide of Hf or Zr could be checked. Other temperatures are nearly unchecked, and the cold values can be much lower still, as Si₃N₄'s was at 100 K.", "cautions": ["Some of these results are doubtful; see the notes after them."], "at_300_k_w_per_m_k": 1.1, "along_x_y_and_z_at_300_k_w_per_m_k": [1.1, 1.04, 1.16], "by_temperature_w_per_m_k": {"100 K": 0.534, "150 K": 0.761, "200 K": 0.918, "250 K": 1.03, "300 K": 1.1, "400 K": 1.19, "500 K": 1.24, "600 K": 1.27}, "notes_on_the_results": {"cautions": ["In this cell, some interpolated modes away from Γ are imaginary, and are left out.", "In this cell, halving or doubling the Gaussian changes the value at 100 K by 14%."]}}, "dielectric_response": {"method": "Perturbation theory in r²SCAN+rVV10 by our DFT code, on a shifted 2×2×2 mesh, with the ions' part from the harmonic modes at Γ. One soft mode can dominate that part in a cell.", "known_error": "These weren't themselves checked against measurements. In 356 oxide cells both constants were a median 2% above those of a method in VASP, whose static constant erred by about 25% against measured oxides. That one was 1.6 to 1.8 times too high for five of nine films with much La or Zr, and only 0.4 to 0.6 of the four highest measured constants, those of Nb₂O₅, SrTa₂O₆, LaLuO₃ and a bismuth borate.", "electronic_dielectric_constant": 4.7, "static_dielectric_constant": 25.5, "mean_born_charges_e": {"O": -2.6, "Y": 3.99, "Zr": 5.2}}, "run_times": ["r²SCAN+rVV10 relaxation, perturbation theory with a field and Allen–Feldman sums in our DFT code (101 atoms): 607 s on 16 vCPUs (AMD EPYC)."]}